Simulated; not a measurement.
{"material": "amorphous Ge₃₃Se₃₆Te₃₁", "family": "selector and phase-change alloys", "design": {"base": "Ge", "second": "Te", "second_percent": 31, "third": "Se", "third_percent": 36, "fourth": null, "fourth_percent": 0}, "nominal_atomic_percent": {"Ge": 33.0, "Se": 36.0, "Te": 31.0}, "method": "One cell of this glass, which learned potentials quenched from the melt and DFT then relaxed. One cell's values scatter about the glass's. The melts were cooled under a load, which was chosen to bring six trial glasses near their measured densities. So fast a quench leaves more disorder than a real glass has, and the composition may really crystallise or unmix. VASP then calculated the cells in r²SCAN+rVV10 at one k-point, without spin. A cell counts as relaxed if no force is over 0.15 eV/Å. A learned potential proposes how the ions follow a strain or a field, and directions in which it slides are pinned. That can leave one cell's modulus a fifth too high. The moduli are Voigt's averages, an upper bound. Neighbours are counted within 0.4 Å of the sum of their covalent radii but not across four-membered rings, and their means are over the atoms. The mean bond length averages each kind of bond's median. The formation energy is from the elements' crystals and molecules, whose runs had their own cutoff and k-meshes, with no correction. The electrons' responses are plain r²SCAN's. The spectrum is of independent electrons on a finer mesh, with the empty bands raised by HSE06's shift. Tauc's line is fitted where α is 100,000 to 400,000 per cm. The index is at 1550 nm, from that spectrum alone. The index leaves out the defects' absorption, below the Tauc gap or under 0.25 eV in r²SCAN. A nearly gapless cell's index can be a fifth from the others'.", "check_against_measurements": {"summary": "Against measurements on chalcogenide films and glasses, this method's mean error, and its root-mean-square error in a change, were: density 3% low and 4% (32 cases, and 1 with no value); Young's modulus 14% low and 20% (32 cases); index 7% high and 11% (18 cases); dielectric constant κ 4% high and 24% (8 cases, and 2 with no value); Tauc gap 22% low and 29% (27 cases). Over amorphous materials of all sorts, they were 1% high and 2% for 50 bond lengths, and 1% high and 13% for 53 coordination numbers. Between like materials the Tauc gap did no better than predicting no change. There were too few cases to judge dielectric constant κ. No formation energy or thermal conductivity was compared.", "properties": {"density": {"bar": "met", "least_change_taken_as_resolved": "10%"}, "Young's modulus": {"bar": "missed, with an error in a change of 20%, against a bar of 13% and 44% for predicting no change", "least_change_taken_as_resolved": "22%"}, "refractive index": {"bar": "missed, with an error in a change of 11%, against a bar of 3.5% and 22% for predicting no change", "least_change_taken_as_resolved": "13%"}, "mean bond length": {"bar": "missed, with an error in a change of 2.7% among films, against a bar of 2% and 22% for predicting no change", "least_change_taken_as_resolved": "4%"}, "mean coordination number": {"bar": "missed, with an error in a change of 13% (15% among films), against a bar of 10% and 69% for predicting no change", "least_change_taken_as_resolved": "17%"}}, "failed": {"Tauc gap, between like materials": "an error in a change of 29%, against a bar of 9% and 24% for predicting no change"}}, "atoms_in_the_cell": {"Ge": 33, "Se": 36, "Te": 31}, "density_g_per_cm3": 4.807, "youngs_modulus_gpa": 17.767, "mean_coordination": 2.68, "mean_bond_length_angstrom": 2.51, "formation_energy_ev_per_atom": -0.082, "static_dielectric_constant": 14.329, "refractive_index": 3.223, "tauc_gap_ev": 0.931, "bulk_modulus_gpa": 13.507, "shear_modulus_gpa": 6.936, "electronic_dielectric_constant": 9.29, "hse06_gap_between_levels_at_gamma_ev": 1.074, "failures": [], "structure_from_the_learned_potential": {"cubic_cell_side_angstrom": 14.631, "positions_angstrom": {"Ge": [[7.2, 10.005, 2.445], [4.607, 1.964, 12.372], [1.519, 3.879, 9.708], [13.497, 11.025, 7.758], [12.825, 0.719, 9.422], [13.761, 4.497, 13.751], [11.007, 1.868, 3.688], [4.142, 12.218, 11.198], [1.462, 6.642, 2.962], [8.098, 6.298, 1.184], [0.058, 8.048, 14.223], [7.026, 14.508, 11.177], [1.126, 9.297, 5.337], [5.825, 13.509, 1.272], [6.128, 4.326, 6.909], [9.838, 13.015, 9.297], [2.372, 11.026, 8.52], [0.988, 0.077, 12.965], [4.738, 5.734, 0.952], [10.012, 12.288, 1.675], [12.844, 4.161, 7.645], [7.986, 11.118, 13.744], [10.496, 9.541, 9.4], [14.167, 3.406, 1.389], [1.297, 10.971, 12.319], [7.031, 1.883, 3.662], [7.106, 13.18, 3.536], [11.866, 1.924, 12.35], [12.831, 14.61, 1.26], [9.309, 3.691, 6.403], [4.79, 5.746, 12.23], [10.967, 6.694, 0.146], [5.763, 6.78, 9.628]], "Se": [[5.891, 10.999, 0.689], [6.69, 12.221, 11.796], [6.679, 0.182, 5.28], [6.966, 1.71, 12.693], [12.706, 14.333, 11.536], [0.835, 6.027, 13.263], [3.527, 6.66, 10.428], [1.137, 9.098, 7.734], [12.497, 0.009, 3.623], [6.607, 11.001, 4.513], [6.843, 4.384, 0.653], [14.229, 9.334, 12.269], [1.606, 4.387, 2.203], [6.719, 5.073, 10.994], [1.059, 12.162, 10.204], [3.465, 10.228, 12.631], [9.499, 13.203, 3.796], [12.739, 8.027, 0.989], [11.591, 5.195, 13.076], [10.225, 1.585, 5.906], [9.492, 9.954, 1.854], [4.617, 10.705, 9.057], [8.87, 7.425, 13.878], [9.234, 0.331, 10.472], [12.736, 9.102, 9.111], [14.214, 2.804, 12.232], [8.688, 13.301, 14.614], [10.247, 11.361, 10.915], [10.165, 5.807, 2.213], [2.175, 4.711, 7.483], [6.001, 6.664, 7.272], [7.846, 3.329, 8.251], [5.186, 7.399, 13.81], [3.684, 3.954, 13.388], [11.564, 1.675, 0.253], [0.78, 12.454, 14.096]], "Te": [[0.627, 0.938, 1.014], [9.382, 9.953, 6.996], [3.48, 6.512, 4.608], [6.973, 8.973, 10.275], [12.446, 12.132, 0.648], [11.327, 2.878, 9.323], [6.447, 7.535, 2.803], [14.51, 11.273, 4.112], [1.878, 8.716, 1.329], [2.987, 12.689, 6.635], [11.027, 5.632, 6.455], [3.67, 14.517, 13.528], [3.622, 9.262, 4.598], [3.176, 0.659, 3.763], [11.842, 10.567, 5.563], [0.553, 1.468, 8.519], [3.918, 3.064, 6.43], [4.251, 2.334, 9.788], [8.034, 12.291, 7.578], [5.341, 14.531, 9.174], [0.558, 13.497, 5.673], [14.094, 2.493, 6.045], [9.348, 7.502, 10.43], [4.86, 2.208, 2.246], [7.462, 4.37, 4.598], [9.041, 1.864, 1.977], [11.894, 13.547, 7.764], [14.339, 5.777, 8.963], [12.703, 3.921, 3.559], [3.46, 12.851, 2.545], [14.159, 7.377, 4.575]]}}, "structure_relaxed_by_dft": {"cubic_cell_side_angstrom": 14.7, "positions_angstrom": {"Ge": [[7.097, 10.194, 2.468], [4.61, 1.8, 12.382], [1.769, 3.869, 9.672], [13.329, 10.644, 8.128], [12.878, 0.769, 9.413], [13.893, 4.499, 13.842], [11.075, 1.952, 3.678], [4.194, 12.319, 11.154], [1.479, 6.753, 2.899], [8.165, 6.437, 1.148], [0.11, 8.091, 14.239], [7.2, 14.484, 11.185], [1.055, 9.417, 5.286], [5.812, 13.712, 1.325], [6.251, 4.368, 6.993], [10.037, 12.965, 9.31], [2.331, 11.177, 8.611], [0.987, 0.088, 13.043], [4.78, 5.983, 1.091], [9.973, 12.429, 1.728], [12.968, 4.264, 7.797], [7.925, 11.199, 13.905], [10.404, 9.254, 9.218], [14.301, 3.432, 1.406], [1.291, 11.105, 12.365], [7.072, 1.998, 3.702], [7.13, 13.345, 3.584], [12.025, 1.894, 12.385], [12.854, 14.692, 1.251], [9.457, 3.771, 6.435], [4.704, 5.624, 12.336], [11.08, 6.727, 0.141], [5.633, 6.785, 9.728]], "Se": [[5.764, 11.159, 0.74], [6.7, 12.234, 11.834], [6.736, 0.305, 5.347], [6.982, 1.606, 12.697], [12.89, 14.39, 11.513], [0.915, 6.04, 13.371], [3.399, 6.603, 10.562], [0.899, 9.369, 7.706], [12.55, 0.082, 3.62], [6.581, 11.151, 4.567], [6.845, 4.558, 0.683], [14.392, 9.352, 12.262], [1.655, 4.454, 2.22], [6.599, 5.003, 11.004], [0.949, 12.285, 10.26], [3.481, 10.409, 12.674], [9.526, 13.292, 3.877], [12.891, 8.016, 0.98], [11.731, 5.222, 13.161], [10.328, 1.657, 5.909], [9.387, 10.089, 1.842], [4.481, 10.495, 9.113], [9.009, 7.51, 13.907], [9.537, 14.696, 10.867], [12.511, 8.364, 8.748], [14.358, 2.821, 12.306], [8.604, 13.429, 0.049], [10.586, 11.111, 10.702], [10.214, 5.897, 2.208], [2.376, 4.679, 7.447], [5.945, 6.694, 7.376], [8.017, 3.391, 8.301], [5.053, 7.408, 13.804], [3.691, 3.758, 13.45], [11.589, 1.658, 0.205], [0.65, 12.523, 14.147]], "Te": [[0.61, 0.897, 1.069], [9.387, 10.039, 6.908], [3.438, 6.6, 4.617], [6.907, 8.918, 10.495], [12.399, 12.204, 0.691], [11.409, 2.964, 9.448], [6.51, 7.661, 2.797], [14.551, 11.439, 4.107], [1.901, 8.858, 1.272], [3.012, 12.784, 6.707], [11.132, 5.751, 6.613], [3.677, 14.469, 13.619], [3.587, 9.353, 4.663], [3.159, 0.857, 3.718], [12.066, 10.715, 5.576], [0.572, 1.482, 8.504], [4.089, 3.048, 6.42], [4.154, 2.076, 9.815], [8.072, 12.349, 7.717], [5.746, 14.574, 9.039], [0.573, 13.594, 5.798], [14.164, 2.595, 6.138], [9.178, 7.332, 10.359], [4.927, 2.28, 2.212], [7.565, 4.484, 4.679], [9.08, 1.95, 2.0], [11.985, 13.719, 7.714], [14.558, 5.735, 9.218], [12.787, 3.984, 3.524], [3.453, 13.027, 2.638], [14.234, 7.44, 4.548]]}}, "run_times": ["melt and quench on a learned NEP in LAMMPS, and an anneal on PET-MAD-S 1.6, 6 runs (100 atoms): 972 to 1,108 s each on 4 vCPUs (AMD EPYC, Intel Xeon).", "r²SCAN+rVV10 relaxation in VASP, 6 runs (100 atoms): 653 to 1,612 s each on 16 vCPUs (AMD EPYC, Intel Xeon).", "r²SCAN response to a field in VASP, with no result: 7,914 s on 16 vCPUs (AMD EPYC).", "r²SCAN+rVV10 elastic constants in VASP, 6 runs (100 atoms): 889 to 1,703 s each on 16 vCPUs (AMD EPYC).", "HSE06 levels in VASP, 4 runs (100 atoms): 177 to 363 s each on 16 vCPUs (AMD EPYC, Intel Xeon).", "r²SCAN optical spectrum in VASP, 4 runs (100 atoms): 346 to 1,054 s each on 16 vCPUs (AMD EPYC, Intel Xeon).", "r²SCAN response to a field in VASP, 3 runs (100 atoms): 2,508 to 4,986 s each on 16 vCPUs (AMD EPYC).", "r²SCAN+rVV10 force constants in VASP, 3 runs (100 atoms): 686 to 1,226 s each on 16 vCPUs (AMD EPYC, Intel Xeon)."]}